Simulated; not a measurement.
{"formula": "Mg6RhBi2", "space_group": "Immm", "property": "orbital make-up of the electronic states", "method": {"name": "r²SCAN+rVV10, with Löwdin's projections of the states", "program": "our DFT code", "known_error": "In our tests on 61 crystals, our DFT code and VASP agreed within 0.05 eV on a centre and 1 point on a share nine times in ten, but another choice of orbitals often changes a share by 10 to 60% of itself, and typically moves a centre by 0.1 eV, or by 0.3 for an early metal's d and 0.7 for a metal's p."}, "notes": ["Our DFT code projects the states on free atoms' orbitals, made orthogonal by Löwdin's method, and our own script averages over energy, so counts and shares are approximate.", "A shell's centre is the mean energy of the middle 80% of its filled states, over all its element's atoms, and its marks are the means around their 10% and 90% points. Its count includes its share of the bonds, so a formally empty shell has one too.", "Energies are from the Fermi level, and states are counted down to −12 eV, or −17 for Bi 6s and Bi 6p. A shell may have gaps between its marks, so its centre is a mean and needn't be a level. Weight in a distant band can pull a mark far out, and the centre too.", "Densities of states are of both spins, and are converged to about 5%, except beside narrow peaks and in dips. Those at the Fermi level are averaged over about 0.1 eV, so beside a steep edge they take in its tail.", "These states are calculated without spin–orbit coupling, which would split Bi 6p."], "caution": "Some of these results are doubtful; see the notes after them.", "structure": {"cell": {"a": 4.614, "b": 6.989, "c": 13.948}, "sites": [["Mg", "4g", 0, 0.2055, 0], ["Mg", "8l", 0, 0.2661, 0.3564], ["Rh", "2b", 0, 0.5, 0.5], ["Bi", "4j", 0.5, 0, 0.325]], "relaxed_in": "r²SCAN+rVV10", "starting_structure": "a calculated one from the Alexandria database"}, "values": {"filled_shells": {"Rh 4d": {"electrons_per_atom": 9.2, "centre_eV": -1.93, "lower_mark_eV": -2.7, "upper_mark_eV": -1.4}, "Bi 6s": {"electrons_per_atom": 1.9, "centre_eV": -11.23, "lower_mark_eV": -11.5, "upper_mark_eV": -8.3}, "Bi 6p": {"electrons_per_atom": 4.8, "centre_eV": -2.71, "lower_mark_eV": -4.5, "upper_mark_eV": -1.0}}, "states_at_the_fermi_level_per_eV_per_atom": 0.28, "mean_states_per_eV_per_atom_in_ranges_from_the_fermi_level": {"−1.5 to 0 eV": 0.42, "−0.3 to 0 eV": 0.3, "0 to 0.3 eV": 0.37, "0 to 1.5 eV": 0.21}, "shares_at_the_fermi_level_percent": {"Bi 6p": 26, "Rh 4d": 5, "Bi 6s": 2, "the rest": 67}, "states_at_the_fermi_level_per_eV_per_atom_of_its_element": {"Rh 4d": 0.13, "Bi 6s": 0.021, "Bi 6p": 0.32}}, "ground_state": {"method": "r²SCAN+rVV10", "program": "our DFT code", "energy_above_hull_meV_per_atom": 61, "magnetic_order": "none"}, "notes_on_the_results": {"notes": ["Within 1.5 eV of the Fermi level the density of states, per eV and atom and averaged over about 0.1 eV, is highest (1.13) at the lower end of that range. Within 1.5 eV of the Fermi level it is lowest (0.076) at +1.15 eV.", "The rest of the states lies in shells that aren't named, such as most elements' outer s, or in no orbital, as between the atoms. At the Fermi level it is so large that the named shells are a poor description. Most metals' empty p shells aren't projected on, so their neighbours' counts and shares take in part of that weight.", "The remaining notes are on the crystal's structure and ground state.", "Another structure of this formula, one from Alexandria in space group P-62m, lies 40 meV per atom below the crystal."]}, "run_times": {"this_property": ["Our DFT code, r²SCAN+rVV10 single point with density of states (9 atoms, 8×8×8 k-mesh, 15×15×15 k-mesh for the density of states): 29 s on 16 vCPUs (AMD EPYC)."]}}